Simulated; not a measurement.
{"formula": "Rb2CrF5", "space_group": "Pnma", "property": "magnetic ordering temperature, exchange couplings and magnons", "method": {"name": "r²SCAN+U (U = 1 eV on Cr) fit to collinear orders' energies, with a classical Monte Carlo", "program": "The DFT code and UppASD 6.0.2", "known_error": "On oxides and fluorides with a U it was mostly too low, and came within a quarter of the measured ordering temperature for 7 of 9 in our first test but only 1 of 11 in a second, where it gave 0.1 to 2 times the measured one, and it was far too high for a ferromagnetic iodide."}, "notes": ["The couplings are from the energies of collinear orders, with the relaxed crystal held. 14 runs were made, in cells of up to 64 atoms. The k-meshes have 8 to 16 points.", "The magnons are from linear spin-wave theory without anisotropy.", "The Curie–Weiss temperature is much rougher than an ordering temperature, and can have the wrong sign where couplings compete.", "A coupling's neighbours are the number of such pairs that an atom of its first site has, on average.", "With the same couplings, quantum spins S would have mean-field and Curie–Weiss temperatures (S + 1)/S times as large as these classical ones.", "With a U the couplings and magnons may still be too strong. Classical spins order too low, which can hide that in the temperature.", "The remaining notes are on the crystal's structure and ground state.", "In our tests on five chlorides and bromides, the gap in r²SCAN with a U was up to 1.5 eV too narrow. We have tested no fluoride, whose gap may be several eV too narrow.", "r²SCAN+U can choose the wrong magnetic order, or give one to a crystal that really has none."], "caution": "Some of these results are doubtful; see the notes after them.", "structure": {"cell": {"a": 7.483, "b": 5.75, "c": 11.996}, "sites": [["Rb", "4c", 0.0103, 0.25, 0.2243], ["Rb", "4c", 0.352, 0.25, 0.9162], ["Cr", "4c", 0.3424, 0.25, 0.5618], ["F", "4a", 0, 0, 0], ["F", "4c", 0.2126, 0.25, 0.4235], ["F", "4c", 0.4863, 0.25, 0.6905], ["F", "8d", 0.1955, 0.0137, 0.6181]], "relaxed_in": "r²SCAN+U (U = 1 eV on Cr)", "starting_structure": "a measured one from the Crystallography Open Database"}, "values": {"neel_temperature_K": 4.2, "mean_field_temperature_K": 32, "curie_weiss_temperature_K": -32, "model_keeps_the_order": true, "magnon_bandwidth_meV": 5.5, "fastest_magnon_speed_km_per_s": 2.4, "slowest_magnon_speed_km_per_s": 0.4, "mean_spins_with_what_they_induce_μB": {"Cr": 3.0}, "chief_couplings": [{"pair": "Cr–Cr", "distance_Å": 4.0, "neighbours": 2, "spins": "opposed", "J_meV": -4.16}, {"pair": "Cr–Cr", "distance_Å": 5.75, "neighbours": 2, "spins": "parallel", "J_meV": -0.04}, {"pair": "Cr–Cr", "distance_Å": 5.86, "neighbours": 2, "spins": "parallel", "J_meV": 0.03}, {"pair": "Cr–Cr", "distance_Å": 6.06, "neighbours": 2, "spins": "opposed", "J_meV": -0.01}]}, "ground_state": {"method": "r²SCAN+U", "program": "dft", "energy_above_hull_meV_per_atom": 0, "magnetic_order": "antiferromagnetic"}, "notes_on_the_results": {"notes": ["They are fitted to E = −Σ J e·e over pairs of unit vectors, so a positive J favours parallel spins. There are 6 couplings, out to 7.5 Å, which take in those of longer bonds. Of the couplings, 2 are too small to tell from none, and taken as none. The fit misses the energies by 0.00 meV per spin, where those energies span 8.4 meV per spin.", "All of one atom's couplings add up to: Cr +8.32 meV. In such a sum each counts as positive where it favours this order. In the model, parallel spins lie 8.3 meV per spin above this order, with the structure held.", "In the model this order is stable against every small turn, so no spiral, canting or other order lies lower.", "In one direction its order has next to no stiffness, since its layers or chains are hardly coupled or since couplings cancel, and a lone layer or chain of such spins never quite orders. So the Monte Carlo's figure is only an estimate: the temperature at which the order spreads across the finite sample that was simulated, or across one of its layers. Whether and where the real crystal orders would depend on its anisotropy and on quantum fluctuations, which are left out."]}, "run_times": {"this_property": ["r²SCAN+U single point, 3 runs (32 atoms, 16 k-points, spin-polarised): 38 to 47 s each on 4 vCPUs (AMD EPYC), summing to 2.2 min.", "r²SCAN+U single point, 11 runs (spin-polarised): from 13 s (32 atoms, 16 k-points) to 28 s (64 atoms, 12 k-points) on 16 vCPUs (AMD EPYC), summing to 3.8 min.", "UppASD, classical Heisenberg Monte Carlo temperature scan with the model's ground state and spin waves (4 spins and 16 couplings per cell, supercells of some thousands of spins): 13 s on 16 vCPUs (Intel Xeon).", "Together these used 74 vCPU-minutes."]}}